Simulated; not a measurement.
{"formula": "Sr2Ir3InSn4", "space_group": "P-4m2", "property": "Mössbauer parameters", "of": {"nucleus": "119Sn"}, "method": {"name": "r²SCAN", "program": "dft", "known_error": "In our tests its isomer shifts missed 27 measured ones by 0.12 mm/s on average, and its splittings were typically a quarter off, and too large for tin(II)."}, "notes": ["The parameters are for atoms at rest. Velocities are for the γ ray of 23.87 keV. The splitting has the sign of eQVzz, for the excited level's tabulated quadrupole moment Q of −132 mb (Stone, IAEA, INDC(NDS)-0833, 2021). A site's number counts its element's sites in the structure's order.", "The isomer shift is against CaSnO₃ or SnO₂, from the density at the nucleus by a straight line that is fitted to the measured shifts of 27 sites. How well it ranks similar crystals hasn't been tested.", "Spin–orbit coupling is left out, which can move the gradients at and beside Ir, In and Sn. In our tests it moved some heavy elements' by next to nothing, and Bi's in Bi₂Se₃ by over half.", "Where the asymmetry is near 1, the signs and Vzz's axis say little."], "values": {"sites": {"Sn1": {"isomer_shift_mm_per_s": 1.59, "quadrupole_splitting_mm_per_s": 0.53, "Vzz_1e21_V_per_m2": -6.34, "asymmetry": 0, "Vzz_axis": "along c"}, "Sn2": {"isomer_shift_mm_per_s": 1.61, "quadrupole_splitting_mm_per_s": 0.49, "Vzz_1e21_V_per_m2": -5.97, "asymmetry": 0, "Vzz_axis": "along c"}, "Sn3": {"isomer_shift_mm_per_s": 1.73, "quadrupole_splitting_mm_per_s": -0.56, "Vzz_1e21_V_per_m2": 5.99, "asymmetry": 0.88, "Vzz_axis": "at right angles to c"}}, "mean_isomer_shift_mm_per_s": 1.67}, "structure": {"cell": {"a": 4.542, "c": 11.366}, "sites": [["Sr", "2g", 0, 0.5, 0.258], ["Ir", "1a", 0, 0, 0], ["Ir", "2g", 0, 0.5, 0.6229], ["In", "1b", 0.5, 0.5, 0], ["Sn", "1c", 0.5, 0.5, 0.5], ["Sn", "1d", 0, 0, 0.5], ["Sn", "2g", 0, 0.5, 0.8536]], "relaxed_in": "r²SCAN", "starting_structure": "a calculated one from the Alexandria database"}, "ground_state": {"method": "r²SCAN", "program": "dft", "energy_above_hull_meV_per_atom": 95, "magnetic_order": "none"}, "notes_on_the_results": {"notes": ["By Löwdin's projections, Sn1's valence shell holds 1.31 s and 2.65 p electrons, of which the p orbital along the axis of Vzz holds 0.97 electrons, and the two across it 0.84 each on average; Sn2's valence shell holds 1.32 s and 2.63 p electrons, of which the p orbital along the axis of Vzz holds 0.96 electrons, and the two across it 0.84 each on average; Sn3's valence shell holds 1.26 s and 2.77 p electrons, of which the p orbital along the axis of Vzz holds 0.89 electrons, and the two across it 0.94 each on average. These counts move charge from anions to cations, so they compare only between sites with like neighbours, and to about 0.03 electron. In our tests an imbalance of under 0.2 electron followed the gradient poorly. In a few test crystals an s electron was worth about +3.6 mm/s of shift, and a p electron −0.4."]}, "run_times": {"this_property": ["r²SCAN single point with electric field gradients (10 atoms, 1,620 k-points): 27 s on 16 vCPUs (Intel Xeon).", "r²SCAN single point with electric field gradients (10 atoms, 784 k-points): 1.9 min on 4 vCPUs (Intel Xeon).", "r²SCAN single point (10 atoms, 384 k-points): 93 s on 4 vCPUs (Intel Xeon).", "Together these used 21 vCPU-minutes."]}}